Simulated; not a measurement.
{"step": "Rh(Me-amd)(CO)2* → Rh(CO)2* + Me-amd*", "covered_by": "CH3*, 10 in the cell, or 6.4 a nm²", "abbreviations": {"Me-amd": "N,N'-dimethylacetamidinate, C4H9N2"}, "face": "Rh(111)", "about": "Part of a network of reactions for the thermal atomic layer deposition of Rh on itself. The slab was cut from the crystal at rev-vdW-DF2's lattice (a = 3.811 Å), and is 6.6 Å thick, with its lowest 50% of atoms held. In rev-vdW-DF2's tests of this slab with Cl, CO and an adatom, a finer k-mesh than the energies' moved an energy of adsorption by up to 0.01 eV (0.6%), a wider cell (where the site was the same) by 0.04 eV (2.1%), and more held layers by 0.06 eV (3.0%), where the percentages are of those energies' mean size. The clean slab has no moment in rev-vdW-DF2, but r²SCAN+rVV10 has a magnetic state that is 3 meV an atom lower, which isn't used.", "method": "Plane-wave PAW DFT in our DFT code. rev-vdW-DF2 made the structures and vibrations, from starts that learned potentials proposed, and r²SCAN+rVV10, optB88-vdW and RPBE are single points on those structures. optB88-vdW is close kin to rev-vdW-DF2, so their agreement shows little. RPBE has no dispersion, so it binds large fragments too weakly, to the slab and to each other. A star marks what is adsorbed. Energies are electronic, with no zero-point energy unless they say so. PET-MAD ran with D3 dispersion. The slab is Rh100, with its lowest 50 atoms held, in a cell of 1.57 nm² by 25 Å, with a dipole correction. Its k-mesh is 2×2 shifted for structures and 3×3 for energies, which are extrapolated from a Gaussian smearing of 0.2 eV. Each energy had a search for lower electronic states. rev-vdW-DF2's also tested for a magnet, and the other methods have spin only where it found one. In a bond or a structure the slab's atoms are marked (s) and the layer's (l), and z is from the slab's highest atom under the layer alone. Atoms count as bonded within 1.22 times the sum of their covalent radii plus 0.1 Å, and hollows of different stacking aren't told apart. Wavenumbers are with the slab held still, so by the reduced mass the stretch of a bond to one of its atoms is too low, by up to about half where that atom is much the lighter. The layer is held still too, so the stretch of a heavy atom's bond to one of its light atoms can be several times too low. The layer's copies are spectators, and whatever the equation names is added to them. Every structure has that same count, which stay whole on the slab but are arranged anew, and its energy is taken against the layer alone, as its own search arranged it, which needn't be the lowest way. What is added can squeeze the spectators into the rest of a small cell, which can cost more than on a wide face at this coverage. Only a metal atom that is added, bare or in a complex, may bond to spectators, and not if one of its ligands is their like. Any other bond to one counts as another species, and so as another step. Whether such a layer would form, or last at a process's temperature, isn't tested here. Each reactant and product is at its lowest found, in a cell of its own with the whole layer. But Rh(Me-amd)(CO)2* was sought by landing the free molecule, so a lower form may lie behind a barrier. A path may pass through such a form, and the values still count from the given one.", "the_layer_alone_in_rev-vdW-DF2": {"copies_by_their_bonds": {"C to 1 Rh": 5, "C to 3 Rh": 5}}, "search": "The learned potential PET-MAD began 32 scans, tried tops in 128 further arrangements of the spectators, and refined the lowest.", "known_errors": ["Against 15 barriers of small molecules on Ru, Rh, Ir and NiAl, derived from measurements (three are those of functionals that match molecular beams, one of them RPBE), the mean absolute error was 0.41 eV (46% of the mean size) in rev-vdW-DF2, 0.50 (55%) in r²SCAN+rVV10, 0.35 (39%) in optB88-vdW and 0.16 (18%) in RPBE. On average rev-vdW-DF2 put the 7 from the gas 0.56 eV (77%) too low, the 5 splittings on the surface 0.29 eV (31%) too low and the 3 recombinations 0.28 eV (22%) too high. In rev-vdW-DF2, 29 differences between them of over 0.2 eV (0.87 on average) were 58% off, and 86% had the right sign. So rev-vdW-DF2 missed our pass mark (0.2 eV and 25%, with differences under 50% off and 85% right in sign). RPBE met it. Trends between faces are barely tested. No measured case had a halogen, a precursor or a large ligand, or was on Mo or a silicide.", "In all 26 whole reactions that were checked against tabulated enthalpies (of metal halides, carbonyls and RuO₄), all four methods put the way from the gaseous precursor to the film too far uphill, by a mean 1.6 to 1.9 eV a molecule (47% to 57% of the mean size). Their spread doesn't show this error, and how it's shared among the steps is unknown.", "That check is of clean faces. Among spectators only two values were checked, water's binding among O on Ru and CO's barrier to burning among O on Rh (with 0.44 of a layer, against the measured 0.5), and the mean absolute error was 0.18 eV (20% of the mean size) in rev-vdW-DF2, 0.33 (37%) in r²SCAN+rVV10, 0.18 (21%) in optB88-vdW and 0.27 (30%) in RPBE. These are too few for a pass.", "A lower arrangement may exist. A fragment that is no step's reactant has seldom had such a start.", "Of 161 random states and tops on covered faces, a search twice as long from another seed found one lower by over 0.1 eV for 29 (18%), by 1.12 eV at most, and only a higher one for 25. It found one for 1 of the 2 that had none.", "In 14 random cases with no spin in the narrower cells, VASP's r²SCAN+rVV10 gave the saddles' heights over their two ends within 0.008 eV of this program's on average (1.0% of their mean size), and 0.04 eV at worst."], "outcome": "Its barrier is unknown, which doesn't show that the step is slow. DFT converged no saddle on the lowest proposed path, and gave no sound estimate of its top.", "notes_on_the_results": {"doubts": ["Rh(Me-amd)(CO)2* on the clean face has a ligand that touches its Rh only by another atom than the usual C, which is 2.60 Å away."]}, "run_times": ["a search for a fragment's layers with the learned potential PET-MAD (200 atoms): 8,396 s on 16 vCPUs (Intel Xeon).", "anneals by molecular dynamics, and relaxations with a learned potential, and not DFT (140 atoms): 121 s on one shared H100.", "relaxations with a learned potential, and not DFT (140 atoms): 2 s on one shared H100.", "rev-vdW-DF2 relaxation of a slab in our DFT code, 4 runs (140 atoms): 254 to 382 s each on 16 vCPUs (Intel Xeon).", "rev-vdW-DF2 single point on a slab in our DFT code, with a search for lower electronic states, 3 runs (140 atoms): 83 to 1,740 s each on 16 vCPUs (AMD EPYC, Intel Xeon).", "a search for a fragment's poses with the learned potential PET-MAD (120 atoms): 2,304 s on 16 vCPUs (AMD EPYC).", "a search for a step's saddles with the learned potential PET-MAD, 2 runs (120 to 160 atoms): 3,266 to 5,637 s each on 16 vCPUs (Intel Xeon).", "a search for a fragment's poses among spectators with the learned potential PET-MAD (160 atoms): 1,829 s on 16 vCPUs (Intel Xeon).", "rev-vdW-DF2 search for a saddle and its ends in our DFT code, with the learned potential PET-MAD choosing the steps (160 atoms): 9,878 s on 16 vCPUs (Intel Xeon).", "r²SCAN+rVV10 single point on a slab in our DFT code, with a search for lower electronic states (140 atoms): 771 s on 16 vCPUs (Intel Xeon).", "optB88-vdW single point on a slab in our DFT code, with a search for lower electronic states (140 atoms): 125 s on 16 vCPUs (AMD EPYC).", "RPBE single point on a slab in our DFT code, with a search for lower electronic states (140 atoms): 363 s on 16 vCPUs (Intel Xeon).", "rev-vdW-DF2 relaxation of a held top in our DFT code, with the learned potential PET-MAD choosing the steps (160 atoms): 673 s on 16 vCPUs (AMD EPYC)."]}